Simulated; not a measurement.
{"formula": "As2TeSe6", "space_group": "C2/m", "property": "Bader charges", "method": {"name": "r²SCAN+rVV10, with Bader's analysis of the density", "program": "our DFT code", "known_error": "In our tests on over 100 crystals, our DFT code's and VASP's mean charges of an element differed by 0.01 e in the median, and by about 0.3 e at most, in perchlorates, where our DFT code's match a calculation with all the electrons."}, "notes": ["Sites are numbered by element in the order of the structure's list, and are given only where an element's atoms differ by 0.05 e or more.", "A Bader charge is not an oxidation state: in a salt it's usually smaller, and in an alloy it also counts how the atoms share the space.", "Our own script averages the atoms' charges, and gives any maximum of the density on a bond between two like atoms of a non-metal or metalloid to those atoms.", "Electrons between the atoms, as in an electride, count as an atom's unless the density has a maximum there.", "The values leave out spin–orbit coupling."], "structure": {"cell": {"a": 16.197, "b": 3.712, "c": 7.489, "beta": 103.82}, "sites": [["As", "4i", 0.3286, 0, 0.6611], ["Te", "2a", 0, 0, 0], ["Se", "4i", 0.1662, 0, 0.5869], ["Se", "4i", 0.1763, 0, 0.0881], ["Se", "4i", 0.4977, 0, 0.2709]], "relaxed_in": "r²SCAN+rVV10", "starting_structure": "a calculated one from the Alexandria database"}, "values": {"mean_charges_e": {"As": 0.63, "Te": 0.88, "Se": -0.36}, "charges_of_unlike_sites_e": {"Se1": -0.33, "Se2": -0.35, "Se3": -0.38}, "mean_basin_volumes_Å3": {"As": 16.3, "Te": 21.0, "Se": 27.5}}, "ground_state": {"method": "r²SCAN+rVV10", "program": "our DFT code", "energy_above_hull_meV_per_atom": 80, "magnetic_order": "none"}, "run_times": {"this_property": ["Our DFT code, r²SCAN+rVV10 single point with Bader charges (9 atoms, 450 k-points): 21 s on 16 vCPUs (AMD EPYC)."]}}